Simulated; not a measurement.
{"formula": "Mn3OCl5", "space_group": "P-1", "property": "magnetic ordering temperature, exchange couplings and magnons", "method": {"name": "r²SCAN+U+rVV10 (U = 1.7 eV on Mn) fit to collinear orders' energies, with a classical Monte Carlo", "program": "The DFT code and UppASD 6.0.2", "known_error": "On oxides and fluorides with a U it was mostly too low, and came within a quarter of the measured ordering temperature for 7 of 9 in our first test but only 1 of 11 in a second, where it gave 0.1 to 2 times the measured one, and it was far too high for a ferromagnetic iodide."}, "notes": ["These values belong to the calculated collinear order, which may well not be the real one, and another order would have others.", "The couplings are from the energies of collinear orders, with the relaxed crystal held. 26 runs were made, in cells of up to 36 atoms. The k-meshes have 24 to 54 points.", "The Curie–Weiss temperature is much rougher than an ordering temperature, and can have the wrong sign where couplings compete.", "A coupling's neighbours are the number of such pairs that an atom of its first site has, on average.", "With a U the couplings and magnons may still be too strong. Classical spins order too low, which can hide that in the temperature.", "An element's sites are numbered as they come in the structure.", "The remaining notes are on the crystal's structure and ground state.", "In our tests on five chlorides and bromides, the gap in r²SCAN with a U was up to 1.5 eV too narrow.", "r²SCAN+U+rVV10 can choose the wrong magnetic order, or give one to a crystal that really has none."], "caution": "Some of these results are doubtful; see the notes after them.", "structure": {"cell": {"a": 7.192, "b": 6.784, "c": 8.084, "alpha": 102.67, "beta": 103.9, "gamma": 89.25}, "sites": [["Mn", "1a", 0, 0, 0], ["Mn", "1c", 0, 0.5, 0], ["Mn", "2i", 0.3193, 0.3242, 0.2792], ["Mn", "2i", 0.3423, 0.8281, 0.3394], ["O", "2i", 0.134, 0.2554, 0.027], ["Cl", "2i", 0.0688, 0.5878, 0.3165], ["Cl", "2i", 0.0755, 0.0756, 0.3162], ["Cl", "2i", 0.4172, 0.9173, 0.6693], ["Cl", "2i", 0.277, 0.7446, 0.0105], ["Cl", "2i", 0.4121, 0.4222, 0.6513]], "relaxed_in": "r²SCAN+U+rVV10 (U = 1.7 eV on Mn)", "starting_structure": "a calculated one from the Alexandria database"}, "values": {"neel_temperature_K": 31, "mean_field_temperature_K": 179, "curie_weiss_temperature_K": 29, "model_keeps_the_order": true, "magnon_bandwidth_meV": 49, "fastest_magnon_speed_km_per_s": 2.0, "mean_spins_with_what_they_induce_μB": {"Mn1": 4.0, "Mn2": 4.0, "Mn3": 5.0, "Mn4": 5.0}, "chief_couplings": [{"pair": "Mn2–Mn3", "distance_Å": 3.23, "neighbours": 2, "spins": "opposed", "J_meV": -1.4}, {"pair": "Mn1–Mn3", "distance_Å": 3.27, "neighbours": 2, "spins": "opposed", "J_meV": 0.7}, {"pair": "Mn1–Mn3", "distance_Å": 5.76, "neighbours": 2, "spins": "opposed", "J_meV": -0.48}, {"pair": "Mn3–Mn4", "distance_Å": 3.35, "neighbours": 1, "spins": "opposed", "J_meV": -5.6}, {"pair": "Mn3–Mn4", "distance_Å": 3.5, "neighbours": 1, "spins": "opposed", "J_meV": -0.7}, {"pair": "Mn3–Mn4", "distance_Å": 3.77, "neighbours": 1, "spins": "parallel", "J_meV": -0.6}, {"pair": "Mn1–Mn2", "distance_Å": 3.39, "neighbours": 2, "spins": "parallel", "J_meV": 22.5}, {"pair": "Mn4–Mn4", "distance_Å": 3.46, "neighbours": 1, "spins": "opposed", "J_meV": -4.7}, {"pair": "Mn2–Mn4", "distance_Å": 3.57, "neighbours": 2, "spins": "parallel", "J_meV": 3.6}, {"pair": "Mn1–Mn4", "distance_Å": 3.61, "neighbours": 2, "spins": "parallel", "J_meV": 3.8}]}, "ground_state": {"method": "r²SCAN+U+rVV10", "program": "dft", "energy_above_hull_meV_per_atom": 116, "magnetic_order": "antiferromagnetic", "kind_of_order_is_decided_in_this_method": false}, "notes_on_the_results": {"notes": ["They are fitted to E = −Σ J e·e over pairs of unit vectors, so a positive J favours parallel spins. There are 16 couplings, out to 6.0 Å, which take in those of longer bonds. Of the couplings, 6 are too small to tell from none, and taken as none. The fit misses the energies by 0.20 meV per spin, where those energies span 24 meV per spin.", "All of one atom's couplings add up to: Mn1 +52.0, Mn2 +55.0, Mn3 +6.84, Mn4 +17.7 meV. In such a sum each counts as positive where it favours this order. In the model, parallel spins lie 6.5 meV per spin above this order, with the structure held.", "In the model this order is stable against every small turn, so no spiral, canting or other order lies lower.", "In one direction its order has next to no stiffness, since its layers or chains are hardly coupled or since couplings cancel, and a lone layer or chain of such spins never quite orders. So the Monte Carlo's figure is only an estimate: the temperature at which the order spreads across the finite sample that was simulated, or across one of its layers. Whether and where the real crystal orders would depend on its anisotropy and on quantum fluctuations, which are left out.", "The magnons are from linear spin-wave theory without anisotropy. The long waves' speed in the slowest direction couldn't be settled.", "With the same couplings, quantum spins that all had one S would have mean-field and Curie–Weiss temperatures (S + 1)/S times as large as these classical ones. But the model's moments differ in size, and if the real spins do too, no such factor holds.", "The remaining notes are on the crystal's structure and ground state.", "The crystal's relaxation moved far from the starting structure.", "The magnetic order is undecided, since the lowest states are too close to rank with confidence."]}, "run_times": {"this_property": ["r²SCAN+U+rVV10 single point, 26 runs (spin-polarised): from 14 s (18 atoms, 54 k-points) to 89 s (36 atoms, 30 k-points) on 16 vCPUs (Intel Xeon), summing to 18 min.", "UppASD, classical Heisenberg Monte Carlo temperature scan with the model's ground state and spin waves (12 spins and 38 couplings per cell, supercells of some thousands of spins): 35 s on 16 vCPUs (AMD EPYC).", "Together these used 4.9 vCPU-hours."]}}